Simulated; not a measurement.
{"formula": "Y3Rh9B2As", "space_group": "P-3m1", "property": "plasma frequency and Fermi velocity", "method": {"name": "r²SCAN", "program": "The DFT code and BoltzTraP2 26.3.1", "known_error": "In our tests on 28 metals, its plasma frequencies missed the measured ones by 13% in the median and were mostly too high, most of all in the magnets Fe and FeSn, at 1.7 and 2.6 times the measured."}, "notes": ["BoltzTraP2 interpolated the bands from 5438 irreducible k-points. The sums over the Fermi surface are at 300 K, without spin–orbit coupling. The plasma frequency is Drude's, unscreened. All electrons are taken to have one mean free path λ, which isn't calculated. Correlations that make electrons heavier are left out."], "structure": {"cell": {"a": 6.061, "c": 7.442}, "sites": [["Y", "1a", 0, 0, 0], ["Y", "2d", "1/3", "2/3", 0.3309], ["Rh", "3e", 0.5, 0, 0], ["Rh", "6i", 0.1776, 0.8224, 0.6826], ["B", "2d", "1/3", "2/3", 0.8553], ["As", "1b", 0, 0, 0.5]], "relaxed_in": "r²SCAN", "starting_structure": "a calculated one from the Alexandria database"}, "values": {"plasma_frequency_eV": 2.35, "rms_fermi_velocity_1e5_m_per_s": 2.3, "resistivity_times_mean_free_path_1e-16_ohm_m2": 24.0, "lowest_plasma_frequency_eV": 2.17, "highest_plasma_frequency_eV": 2.43, "resistivity_times_mean_free_path_along_best_axis_1e-16_ohm_m2": 22.7, "resistivity_times_mean_free_path_along_worst_axis_1e-16_ohm_m2": 27.1}, "ground_state": {"method": "r²SCAN", "program": "dft", "energy_above_hull_meV_per_atom": 84, "magnetic_order": "none"}, "notes_on_the_results": {"notes": ["The plasma frequency is 2.43 eV in the ab plane and 2.17 along c, with a root mean square of 2.35. On their own k-mesh, these sums have 0.63 states per eV and atom at the Fermi level.", "The resistivity times λ is 22.7 × 10⁻¹⁶ Ω m² in the ab plane and 27.1 along c, with a harmonic mean of 24.0."]}, "run_times": {"this_property": ["r²SCAN single point with band energies, 18 runs (15 atoms, 243 k-points): from 13 s (bands at 101 k-points) to 89 s (bands at 777 k-points) on 16 vCPUs, summing to 14 min.", "BoltzTraP2, band interpolation and Boltzmann transport, 5 runs (15 atoms, 9 bands): from 3 s (55 irreducible k-points) to 15 s (1,676 irreducible k-points) on 4 vCPUs (AMD EPYC), summing to 33 s.", "BoltzTraP2, band interpolation and Boltzmann transport (15 atoms, 9 bands, 5,438 irreducible k-points): 2.1 min on 32 vCPUs (AMD EPYC).", "Together these used 4.8 vCPU-hours."]}}